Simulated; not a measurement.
{"formula": "C9H13N5O5", "space_group": "P2_1", "property": "Bader charges", "method": {"name": "r²SCAN+rVV10, with Bader's analysis of the density", "program": "our DFT code", "known_error": "In our tests on over 100 crystals, our DFT code's and VASP's mean charges of an element differed by 0.01 e in the median, and by about 0.3 e at most, in perchlorates, where our DFT code's match a calculation with all the electrons."}, "notes": ["Sites are numbered by element in the order of the structure's list, and are given only where an element's atoms differ by 0.05 e or more.", "A Bader charge is not an oxidation state: in a salt it's usually smaller, and in an alloy it also counts how the atoms share the space.", "Our own script averages the atoms' charges, and gives any maximum of the density on a bond between two like atoms of a non-metal or metalloid to those atoms.", "The remaining notes are on the crystal's structure and ground state.", "The gap in r²SCAN+rVV10 is typically 20 to 30% too narrow, by our tests."], "values": {"mean_charges_e": {"C": 0.87, "H": 0.26, "O": -1.12, "N": -1.12}, "charges_of_unlike_sites_e": {"C1": 0.29, "C2": 1.47, "C3": -0.04, "C4": 1.72, "C5": 0.54, "C6": 0.56, "C7": 0.37, "C8": 1.72, "C9": 1.26, "H1": 0.62, "H2": 0.49, "H3": 0.08, "H4": 0.05, "H5": 0.06, "H6": 0.1, "H7": 0.03, "H8": 0.03, "H9": 0.06, "H10": 0.51, "H11": 0.11, "H12": 0.51, "H13": 0.66, "O1": -1.21, "O2": -1.2, "O3": -1.27, "O4": -1.25, "O5": -0.67, "N1": -1.27, "N2": -1.3, "N3": -0.4, "N4": -1.33, "N5": -1.31}, "mean_basin_volumes_Å3": {"C": 6.9, "H": 4.6, "O": 16.4, "N": 13.6}}, "structure": {"cell": {"a": 8.368, "b": 6.449, "c": 11.079, "beta": 112.1}, "sites": [["C", "2a", 0.0948, 0.0103, 0.344], ["C", "2a", 0.1055, 0.5, 0.5416], ["C", "2a", 0.1848, 0.0819, 0.8792], ["C", "2a", 0.2082, 0.6047, 0.7677], ["C", "2a", 0.2322, 0.9583, 0.0039], ["C", "2a", 0.278, 0.5553, 0.5466], ["C", "2a", 0.2912, 0.7357, 0.9891], ["C", "2a", 0.3186, 0.6138, 0.1126], ["C", "2a", 0.4029, 0.6315, 0.6687], ["H", "2a", 0.0157, 0.4332, 0.0235], ["H", "2a", 0.0544, 0.5926, 0.8746], ["H", "2a", 0.1061, 0.8896, 0.2788], ["H", "2a", 0.0709, 0.0189, 0.8016], ["H", "2a", 0.1303, 0.1609, 0.3167], ["H", "2a", 0.1783, 0.9739, 0.4435], ["H", "2a", 0.1578, 0.2406, 0.8989], ["H", "2a", 0.2902, 0.0827, 0.8436], ["H", "2a", 0.3406, 0.0303, 0.0814], ["H", "2a", 0.3615, 0.2634, 0.2426], ["H", "2a", 0.4151, 0.7468, 0.9779], ["H", "2a", 0.4204, 0.1819, 0.407], ["H", "2a", 0.4335, 0.6386, 0.305], ["O", "2a", -0.0122, 0.4396, 0.4445], ["O", "2a", 0.0944, 0.9505, 0.0498], ["O", "2a", 0.2386, 0.4541, 0.1145], ["O", "2a", 0.4339, 0.6978, 0.2142], ["O", "2a", 0.4435, 0.6059, 0.4311], ["N", "2a", 0.081, 0.5251, 0.6595], ["N", "2a", 0.1719, 0.6331, 0.8744], ["N", "2a", 0.2959, 0.5491, 0.4329], ["N", "2a", 0.3646, 0.6539, 0.7742], ["N", "2a", 0.441, 0.1844, 0.3226]], "relaxed_in": "r²SCAN+rVV10", "starting_structure": "a measured one from the Crystallography Open Database"}, "ground_state": {"method": "r²SCAN+rVV10", "program": "our DFT code", "energy_above_hull_meV_per_atom": 229, "magnetic_order": "none"}, "notes_on_the_results": {"notes": ["The basins leave out 2% of the cell, where the density is under 0.001 electrons per bohr³."]}, "run_times": {"this_property": ["Our DFT code, r²SCAN+rVV10 single point with Bader charges (64 atoms, 72 k-points): 37 s on 16 vCPUs (AMD EPYC)."]}}